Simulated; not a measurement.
{"series": "Wet etching by H₃PO₄, with 3 further water molecules: M(OH)₂F–OM(OH)₃", "what_changes": "the element M", "about": "These values are gathered from the members' own records, and the series may have further members that aren't given here. A pair of members is compared in the methods that have both. The methods disagree on it if two put it in opposite orders, each by more than any stated margin, and it's otherwise too close to tell if one is within that margin. Signs are counted likewise. A percentage is null where the mean size is within the margin. Agreement between methods doesn't show that they're right.", "quantities": [{"quantity": "the free-energy barrier at 25 °C, in kJ/mol, as the largest rise from the separate reactants, their complex or an intermediate", "methods_and_checks": ["Each cluster is a free molecule, whose name gives the bond that breaks after a dash, or as atoms 1 and 2 of its SMILES, and one step's rate isn't a film's etch rate. The functionals' values are def2-TZVPD single points by PySCF 2.15.1, in SMD water unless another continuum is named, on B3LYP-D4's structures, which a learned potential proposed, and with B3LYP-D4's vibrations. Any CCSD(T) is Psi4 1.11's DLPNO, with MP2's correction to the basis limit and ωB97M-V's solvation. The separate reactants are the cluster alone, and the etchant with its waters, each at 1 mol/L but for water, which is pure. Every method's barrier is along the path whose top is the lowest found by ωB97M-V, though it may start from a minimum beside that path, and every method's highest free energy is on that same path, which needn't be the lowest by the other methods. These calculations missed their check against measurements. ωB97M-V's barriers are 13 kJ/mol (17%) off on average for molecules in water, and order 49 of 53 clearly different pairs rightly, but its differences are about as far off as the measured ones are large. Against films' etch rates it's 27 kJ/mol (30%) off for Si, Ge and their compounds, and 44 (54%) too low for metals' oxides. It orders only 24 of 35 clear pairs of films rightly, and wrongly makes nitride faster than silica in dilute HF, and Ge slower than Si in H₂O₂.", {"for": ["Sn(OH)₂F–OSn(OH)₃", "Zr(OH)₂F–OZr(OH)₃", "Hf(OH)₂F–OHf(OH)₃"], "about": "A metal starts with at most four neighbours here, fewer than it has in many solids, and so may react far more easily than its film. Its levels include its uptake of water, which is taken to be fast, so they aren't like for like with a nonmetal's. It can take up only the case's own few waters, which it shares with any second metal, so it may still have too few."}], "members": [{"member": "Si(OH)₂F–OSi(OH)₃", "note": "Associative.", "ωB97M-V": 51.5, "PBE0-D3(BJ)": 58.7, "r²SCAN-D4": 54.2, "LC-ωPBE-D3(BJ)": 55.7, "ωB97M-V in C-PCM": 55.1}, {"member": "Ge(OH)₂F–OGe(OH)₃", "note": "Associative.", "ωB97M-V": 44.4, "PBE0-D3(BJ)": 41.5, "r²SCAN-D4": 45.0, "LC-ωPBE-D3(BJ)": 44.2, "ωB97M-V in C-PCM": 59.2}, {"member": "Sn(OH)₂F–OSn(OH)₃", "note": "Binding first. Its record lists a doubt.", "ωB97M-V": 63.6, "PBE0-D3(BJ)": 54.2, "r²SCAN-D4": 61.3, "LC-ωPBE-D3(BJ)": 58.8, "ωB97M-V in C-PCM": 76.6}, {"member": "Zr(OH)₂F–OZr(OH)₃", "note": "Binding first.", "ωB97M-V": 49.5, "PBE0-D3(BJ)": 44.6, "r²SCAN-D4": 43.3, "LC-ωPBE-D3(BJ)": 47.6, "ωB97M-V in C-PCM": 65.7}, {"member": "Hf(OH)₂F–OHf(OH)₃", "note": "Binding first.", "ωB97M-V": 51.3, "PBE0-D3(BJ)": 43.8, "r²SCAN-D4": 43.4, "LC-ωPBE-D3(BJ)": 46.6, "ωB97M-V in C-PCM": 72.7}], "agreement": {"margin": 4.0, "all methods": {"on_each_member's_sign": {"agree": 5, "disagree": 0}, "on_each_pair's_order": {"agree": 2, "disagree": 4, "too_close_to_tell": 4}}, "PBE0-D3(BJ) against ωB97M-V": {"on_each_member's_sign": {"agree": 5, "disagree": 0}, "on_each_pair's_order": {"agree": 4, "disagree": 1, "too_close_to_tell": 5}, "mean_difference": -3.5, "mean_absolute_difference_as_percent_of_the_mean_size": 12.3, "mean_absolute_difference_in_changes_between_members_as_percent_of_their_mean_size": 93.6}, "r²SCAN-D4 against ωB97M-V": {"on_each_member's_sign": {"agree": 5, "disagree": 0}, "on_each_pair's_order": {"agree": 5, "disagree": 0, "too_close_to_tell": 5}, "mean_difference": -2.62, "mean_absolute_difference_as_percent_of_the_mean_size": 7.6, "mean_absolute_difference_in_changes_between_members_as_percent_of_their_mean_size": 69.3}, "LC-ωPBE-D3(BJ) against ωB97M-V": {"on_each_member's_sign": {"agree": 5, "disagree": 0}, "on_each_pair's_order": {"agree": 4, "disagree": 0, "too_close_to_tell": 6}, "mean_difference": -1.48, "mean_absolute_difference_as_percent_of_the_mean_size": 6.1, "mean_absolute_difference_in_changes_between_members_as_percent_of_their_mean_size": 55.7}, "ωB97M-V in C-PCM against ωB97M-V": {"on_each_member's_sign": {"agree": 5, "disagree": 0}, "on_each_pair's_order": {"agree": 5, "disagree": 1, "too_close_to_tell": 4}, "mean_difference": 13.8, "mean_absolute_difference_as_percent_of_the_mean_size": 26.5, "mean_absolute_difference_in_changes_between_members_as_percent_of_their_mean_size": 96.0}}}, {"quantity": "the path's highest free energy above the separate reactants at 25 °C, in kJ/mol", "methods_and_checks": ["Each cluster is a free molecule, whose name gives the bond that breaks after a dash, or as atoms 1 and 2 of its SMILES, and one step's rate isn't a film's etch rate. The functionals' values are def2-TZVPD single points by PySCF 2.15.1, in SMD water unless another continuum is named, on B3LYP-D4's structures, which a learned potential proposed, and with B3LYP-D4's vibrations. Any CCSD(T) is Psi4 1.11's DLPNO, with MP2's correction to the basis limit and ωB97M-V's solvation. The separate reactants are the cluster alone, and the etchant with its waters, each at 1 mol/L but for water, which is pure. Every method's barrier is along the path whose top is the lowest found by ωB97M-V, though it may start from a minimum beside that path, and every method's highest free energy is on that same path, which needn't be the lowest by the other methods. These calculations missed their check against measurements. ωB97M-V's barriers are 13 kJ/mol (17%) off on average for molecules in water, and order 49 of 53 clearly different pairs rightly, but its differences are about as far off as the measured ones are large. Against films' etch rates it's 27 kJ/mol (30%) off for Si, Ge and their compounds, and 44 (54%) too low for metals' oxides. It orders only 24 of 35 clear pairs of films rightly, and wrongly makes nitride faster than silica in dilute HF, and Ge slower than Si in H₂O₂.", {"for": ["Sn(OH)₂F–OSn(OH)₃", "Zr(OH)₂F–OZr(OH)₃", "Hf(OH)₂F–OHf(OH)₃"], "about": "A metal starts with at most four neighbours here, fewer than it has in many solids, and so may react far more easily than its film. Its levels include its uptake of water, which is taken to be fast, so they aren't like for like with a nonmetal's. It can take up only the case's own few waters, which it shares with any second metal, so it may still have too few."}], "members": [{"member": "Si(OH)₂F–OSi(OH)₃", "ωB97M-V": 51.5, "PBE0-D3(BJ)": 52.1, "r²SCAN-D4": 46.5, "LC-ωPBE-D3(BJ)": 55.7, "ωB97M-V in C-PCM": 51.2}, {"member": "Ge(OH)₂F–OGe(OH)₃", "ωB97M-V": 34.5, "PBE0-D3(BJ)": 27.9, "r²SCAN-D4": 21.2, "LC-ωPBE-D3(BJ)": 35.3, "ωB97M-V in C-PCM": 43.7}, {"member": "Sn(OH)₂F–OSn(OH)₃", "ωB97M-V": -75.2, "PBE0-D3(BJ)": -64.9, "r²SCAN-D4": -87.6, "LC-ωPBE-D3(BJ)": -77.7, "ωB97M-V in C-PCM": -69.9}, {"member": "Zr(OH)₂F–OZr(OH)₃", "ωB97M-V": -89.7, "PBE0-D3(BJ)": -70.4, "r²SCAN-D4": -88.2, "LC-ωPBE-D3(BJ)": -89.4, "ωB97M-V in C-PCM": -113.1}, {"member": "Hf(OH)₂F–OHf(OH)₃", "ωB97M-V": -105.0, "PBE0-D3(BJ)": -85.4, "r²SCAN-D4": -103.2, "LC-ωPBE-D3(BJ)": -102.3, "ωB97M-V in C-PCM": -138.3}], "agreement": {"margin": 4.0, "all methods": {"on_each_member's_sign": {"agree": 5, "disagree": 0}, "on_each_pair's_order": {"agree": 9, "disagree": 0, "too_close_to_tell": 1}}, "PBE0-D3(BJ) against ωB97M-V": {"on_each_member's_sign": {"agree": 5, "disagree": 0}, "on_each_pair's_order": {"agree": 10, "disagree": 0}, "mean_difference": 8.64, "mean_absolute_difference_as_percent_of_the_mean_size": 15.8, "mean_absolute_difference_in_changes_between_members_as_percent_of_their_mean_size": 16.3}, "r²SCAN-D4 against ωB97M-V": {"on_each_member's_sign": {"agree": 5, "disagree": 0}, "on_each_pair's_order": {"agree": 9, "disagree": 0, "too_close_to_tell": 1}, "mean_difference": -5.48, "mean_absolute_difference_as_percent_of_the_mean_size": 9.6, "mean_absolute_difference_in_changes_between_members_as_percent_of_their_mean_size": 10.1}, "LC-ωPBE-D3(BJ) against ωB97M-V": {"on_each_member's_sign": {"agree": 5, "disagree": 0}, "on_each_pair's_order": {"agree": 10, "disagree": 0}, "mean_difference": 1.1, "mean_absolute_difference_as_percent_of_the_mean_size": 3.0, "mean_absolute_difference_in_changes_between_members_as_percent_of_their_mean_size": 3.6}, "ωB97M-V in C-PCM against ωB97M-V": {"on_each_member's_sign": {"agree": 5, "disagree": 0}, "on_each_pair's_order": {"agree": 10, "disagree": 0}, "mean_difference": -8.5, "mean_absolute_difference_as_percent_of_the_mean_size": 20.1, "mean_absolute_difference_in_changes_between_members_as_percent_of_their_mean_size": 26.0}}}, {"quantity": "the free energy of the whole reaction with the neutral reagent, between separate molecules with no explicit water at 25 °C, in kJ/mol", "methods_and_checks": ["Each cluster is a free molecule, whose name gives the bond that breaks after a dash, or as atoms 1 and 2 of its SMILES, and one step's rate isn't a film's etch rate. The functionals' values are def2-TZVPD single points by PySCF 2.15.1, in SMD water unless another continuum is named, on B3LYP-D4's structures, which a learned potential proposed, and with B3LYP-D4's vibrations. Any CCSD(T) is Psi4 1.11's DLPNO, with MP2's correction to the basis limit and ωB97M-V's solvation. The separate reactants are the cluster alone, and the etchant with its waters, each at 1 mol/L but for water, which is pure.", "Against eight measured equilibria, ωB97M-V's net reactions are 28 kJ/mol (109%) too favourable for the four in which HF replaces a borate's OH, and 6 (47%) off on average for the rest."], "members": [{"member": "Si(OH)₂F–OSi(OH)₃", "ωB97M-V": 15.3, "PBE0-D3(BJ)": 15.3, "r²SCAN-D4": 15.9, "LC-ωPBE-D3(BJ)": 15.0, "CCSD(T)": 15.6, "ωB97M-V in C-PCM": 17.3}, {"member": "Ge(OH)₂F–OGe(OH)₃", "ωB97M-V": 3.2, "PBE0-D3(BJ)": 2.2, "r²SCAN-D4": 2.9, "LC-ωPBE-D3(BJ)": 2.5, "CCSD(T)": 3.0, "ωB97M-V in C-PCM": 5.7}, {"member": "Sn(OH)₂F–OSn(OH)₃", "ωB97M-V": -6.0, "PBE0-D3(BJ)": -5.8, "r²SCAN-D4": -4.2, "LC-ωPBE-D3(BJ)": -7.0, "CCSD(T)": -3.0, "ωB97M-V in C-PCM": -3.3}, {"member": "Ti(OH)₂F–OTi(OH)₃", "ωB97M-V": 2.7, "PBE0-D3(BJ)": 3.6, "r²SCAN-D4": 6.1, "LC-ωPBE-D3(BJ)": -0.2, "CCSD(T)": 6.4, "ωB97M-V in C-PCM": 7.8}, {"member": "Zr(OH)₂F–OZr(OH)₃", "ωB97M-V": -12.9, "PBE0-D3(BJ)": -11.9, "r²SCAN-D4": -9.2, "LC-ωPBE-D3(BJ)": -16.3, "CCSD(T)": -6.8, "ωB97M-V in C-PCM": -1.6}, {"member": "Hf(OH)₂F–OHf(OH)₃", "ωB97M-V": -14.9, "PBE0-D3(BJ)": -13.7, "r²SCAN-D4": -11.3, "LC-ωPBE-D3(BJ)": -17.9, "CCSD(T)": -8.9, "ωB97M-V in C-PCM": -3.9}], "agreement": {"margin": 4.0, "all methods": {"on_each_member's_sign": {"agree": 1, "disagree": 0, "too_close_to_tell": 5}, "on_each_pair's_order": {"agree": 11, "disagree": 0, "too_close_to_tell": 4}}, "PBE0-D3(BJ) against ωB97M-V": {"on_each_member's_sign": {"agree": 4, "disagree": 0, "too_close_to_tell": 2}, "on_each_pair's_order": {"agree": 13, "disagree": 0, "too_close_to_tell": 2}, "mean_difference": 0.383, "mean_absolute_difference_as_percent_of_the_mean_size": 7.8, "mean_absolute_difference_in_changes_between_members_as_percent_of_their_mean_size": 7.1}, "r²SCAN-D4 against ωB97M-V": {"on_each_member's_sign": {"agree": 4, "disagree": 0, "too_close_to_tell": 2}, "on_each_pair's_order": {"agree": 13, "disagree": 0, "too_close_to_tell": 2}, "mean_difference": 2.13, "mean_absolute_difference_as_percent_of_the_mean_size": 24.4, "mean_absolute_difference_in_changes_between_members_as_percent_of_their_mean_size": 14.7}, "LC-ωPBE-D3(BJ) against ωB97M-V": {"on_each_member's_sign": {"agree": 4, "disagree": 0, "too_close_to_tell": 2}, "on_each_pair's_order": {"agree": 13, "disagree": 0, "too_close_to_tell": 2}, "mean_difference": -1.88, "mean_absolute_difference_as_percent_of_the_mean_size": 20.5, "mean_absolute_difference_in_changes_between_members_as_percent_of_their_mean_size": 11.7}, "CCSD(T) against ωB97M-V": {"on_each_member's_sign": {"agree": 3, "disagree": 0, "too_close_to_tell": 3}, "on_each_pair's_order": {"agree": 12, "disagree": 0, "too_close_to_tell": 3}, "mean_difference": 3.15, "mean_absolute_difference_as_percent_of_the_mean_size": 35.1, "mean_absolute_difference_in_changes_between_members_as_percent_of_their_mean_size": 23.7}, "ωB97M-V in C-PCM against ωB97M-V": {"on_each_member's_sign": {"agree": 1, "disagree": 0, "too_close_to_tell": 5}, "on_each_pair's_order": {"agree": 11, "disagree": 0, "too_close_to_tell": 4}, "mean_difference": 5.77, "mean_absolute_difference_as_percent_of_the_mean_size": 62.9, "mean_absolute_difference_in_changes_between_members_as_percent_of_their_mean_size": 35.8}}}]}